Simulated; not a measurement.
{"title": "Selective deposition: a molecule's loss from a full layer of SiMe₂(nBu)(NMe₂) [butyl(dimethylamino)dimethylsilane] on amorphous Al₂O₃ with 7.2 OH per nm², by heat", "notation": "A star marks what is bound to the surface. Where an atom or a bond is called the face's, it may be the layer's.", "scope": "Only a few sorts of loss were searched, and “the by-product” is whatever leaves the layer. The molecule's going back as it came isn't among them. A step that takes a proton of the face's was tried only for a molecule with one nearby. No other isomer of what leaves was searched.", "series": [{"series": "Selective deposition: a molecule's loss from a layer of SiMe₂(nBu)(NMe₂) [butyl(dimethylamino)dimethylsilane] on each surface, by heat", "what_changes": "the surface"}, {"series": "Selective deposition: a molecule's loss from a layer of each inhibitor on amorphous Al₂O₃ with 7.2 OH per nm², by heat", "what_changes": "the inhibitor"}], "method": {"slab": "The slab was cut from a glass that the learned potential PET-MAD-S 1.6 quenched from the melt, and that r²SCAN+rVV10 relaxed to zero stress. Its lower part is held, and carries three split water molecules. That potential placed the water, and annealed the slab, and r²SCAN+rVV10 then chose among several forms. It carries a layer of SiC₆H₁₅ from SiMe₂(nBu)(NMe₂), held by Si–O bonds, in place of some of the face's H (SiMe₂(nBu)(NMe₂) + H* → SiC₆H₁₅* + C₂H₇N), with 3 in the cell, or 2.7 per nm². Learned potentials proposed that packing, and it's full by our own criterion. For each sort of loss up to three molecules were tried, from the half that the potential finds better held (or the nearest pairs, for a disulfide), and the easiest is given. A weaker one may go sooner, and the last ones later. For this record DFT relaxed all but the 52 held atoms of the slab's 174 (Al₃₆Si₃C₁₈H₅₆O₆₁), in a periodic cell of 10.36 by 10.70 Å at 90° (1.11 nm²) that is 32.5 Å high.", "dft": "Plane-wave PAW DFT, with a cutoff of 540 eV (around which the plane waves fade out), the Γ point alone, Gaussian smearing of 0.01 eV and a dipole correction. Each gas is one molecule in a box, at the same cutoff. Structures were converged on r²SCAN+rVV10's own forces, to 0.03 eV/Å unless a doubt says otherwise, by our optimiser, in which a learned potential only chooses the next point. Each energy is then a single point with a search for lower electronic states, magnetic ones included. The values in HSE06-D3(BJ), optB88-vdW, rev-vdW-DF2 and ωB97M-V are such single points on r²SCAN+rVV10's structures, and not those methods' own minima or saddles.", "search_for_reactions": "The sorts of reaction were chosen by rule, from the molecule's groups and the face's sites. Each was searched with the potential PET-MAD (PET-MAD-S 1.6, learned from r²SCAN without spin), with D3(BJ) added, from many conformers at a few sites of each kind, by climbing from half-made bonds and by driving them. DFT followed the likeliest paths of the likeliest sorts, going by their tops and by how firmly their products are held. A product is its own path's, and a lower one may lie at another site. A saddle has a negative curvature in DFT, and was followed down on both sides. No barrier was searched for between the layer and a path's own start. A lower path, or another reaction altogether, may exist.", "warnings": "The optimiser's points go through the program's interface for dynamics, which can warn of a trajectory's energy whenever the search jumps to an unrelated structure. A real change of electronic state at a given structure shows against its single point, and is then listed as a doubt.", "states": "All of these are r²SCAN+rVV10's, unless a key names another method. An atom's number is its place in the cell, and a bonded neighbour is any atom within about 1.3 times the sum of the covalent radii, which at a saddle can be a mere contact. Energies count from the surface before the step, with any arriving gas far away. An imaginary wavenumber is from DFT's curvature along a direction that the optimiser's model gave, so its size is a lower limit. A slab's gap and edges are those of the whole thin slab at its k-points, surface states and underside included, so they aren't the material's own. Where a molecule has no bound empty level, its LUMO is a state of its box. The dipole is the whole cell's, and is positive where its positive end is on top. Lists of vibrations hold the other atoms still, and so can give a smaller imaginary one. Positions are those of the molecule and the atoms that hold it, with the vacuum along +z."}, "known_errors": ["This method's transition states missed our check against measurements: r²SCAN+rVV10 put 18 of 19, mostly of small molecules on silicon and metals, lower against the gas than experiments do, and was off by 0.38 eV on average (76% of their mean size, or 3.7 decades in a rate at 250 °C), and rev-vdW-DF2 by 0.30 eV (59%). A second check judged r²SCAN+rVV10's mean errors by pass marks that we fixed beforehand. Its measurements are mostly of small molecules, and its desorptions mostly of weakly bound ones, near 200 K. The 55 free-energy barriers to desorption from metals were 22% off, mostly too high, which passes, but is no better than guessing one value for all (rev-vdW-DF2 was 30% off, mostly too low, and misses). Without Au and Ag r²SCAN+rVV10's error is 32%, which would miss. The 31 on bare oxides and graphite were 18% off, which passes (rev-vdW-DF2 was 29% off, and misses). The 20 prefactors of desorption were 1.5 decades off, mostly too high, which only just passes, but is no better than guessing one value for all. The 16 free-energy barriers to a first reaction on metals were 26% off, mostly too low, which misses (rev-vdW-DF2 was 26% off, mostly too low, and misses). The 14 free-energy barriers to a layer's decomposition on metals were 51% off, mostly too high, which misses, and is no better than guessing one value for all (rev-vdW-DF2 was 50% off, and misses). The worst was four times too high, in a perfect layer that left its fragments no free site, and 3 more layers gave no value. The 10 chances that a precursor reacts at a collision were 4.2 decades off, too high in 8, which misses, and is no better than guessing one value for all (rev-vdW-DF2 was 4.0 decades off, too high in 8, and misses). About half of those references are our estimates from the dose that saturates a face, whereas the calculation is for its best site. The 12 chances that H₂ or CH₄ reacts at a collision with a metal were 1.6 decades off, too high in 12, which passes (rev-vdW-DF2 was 1.0 decades off, too high in 10, and passes). The 43 full layers' densities were 27% off, which misses. On metals the outcome was right for 42 of 43 molecules that react on heating, and 18 of 27 that leave whole, which misses. Another 5 of its slowest cases hadn't ended. No rate was checked for a precursor of Mo, Ru or Hf, on a native oxide, or for any precursor on a layer.", "Outside the rates, energies are electronic ones, extrapolated to no smearing, with no zero-point, thermal or entropy terms and no spin–orbit coupling. They hold for this slab and coverage, and the slab's size wasn't varied for this case.", "The layer is one small, perfect patch, and its neighbours' rearranging adds noise to every energy. A molecule beside a gap, a step or an earlier loss may go much sooner. One that has made further bonds to the face or to its neighbours, which this layer leaves out, may go much later.", "These are calculated steps on ideal slabs, and no forecast of whether or where a film grows, even where the methods agree. A rule that we built on such steps called 22 of 50 published cases of selective deposition rightly (44%), where always saying “no selectivity” gets 25.", "The Al₂O₃ slab isn't in its lowest form. The values here count from the slab as it was prepared, unless they say otherwise."], "doubts": ["This is one patch of 1.1 nm² of one glass, whose sites differ from each other and from other patches'.", "Some of these results are doubtful; see the notes after them."], "reactions": [{"sort": "leaving with a proton of the face's", "equation": "C₆H₁₅OSi* + H* → C₆H₁₆OSi", "reacting_bonds": {"where_the_path's_search_began": "with the proton of an OH bonded to two Al, for the first molecule that was tried", "bonds_to_form": ["H108–O107"], "bonds_to_break": ["O85–H108"], "bonds_free_to_break_or_stay": ["O107–Al73"]}, "outcome": "One saddle was found on the path.", "values": [{"quantity": "energy of the highest saddle, from the surface before it", "eV": {"r²SCAN+rVV10": 0.44, "HSE06-D3(BJ)": 0.47, "optB88-vdW": 0.36, "rev-vdW-DF2": 0.36, "ωB97M-V": 0.53}, "agreement": "The slab's 5 methods with dispersion agree on the sign, and span 0.17 eV, or 39% of r²SCAN+rVV10's value."}, {"quantity": "reaction energy with all the products on the surface, from the surface before it", "eV": {"r²SCAN+rVV10": 0.3, "HSE06-D3(BJ)": 0.33, "optB88-vdW": 0.2, "rev-vdW-DF2": 0.22, "ωB97M-V": 0.29}, "agreement": "The slab's 5 methods with dispersion agree on the sign, and span 0.13 eV, or 43% of r²SCAN+rVV10's value."}, {"quantity": "reaction energy with the by-product in the gas, from the surface before it", "eV": {"r²SCAN+rVV10": 1.52, "HSE06-D3(BJ)": 1.66, "optB88-vdW": 1.64, "rev-vdW-DF2": 1.29, "ωB97M-V": 1.66}, "agreement": "The slab's 5 methods with dispersion agree on the sign, and span 0.37 eV, or 24% of r²SCAN+rVV10's value."}, {"quantity": "desorption energy of the by-product, which includes the surface's relaxation afterwards, with no barrier searched for", "eV": {"r²SCAN+rVV10": 1.22, "HSE06-D3(BJ)": 1.33, "optB88-vdW": 1.44, "rev-vdW-DF2": 1.08, "ωB97M-V": 1.38}, "agreement": "The slab's 5 methods with dispersion agree on the sign, and span 0.36 eV, or 30% of r²SCAN+rVV10's value."}], "states": [{"state": "the path's start", "is": "a minimum", "energy_eV": 0.04, "lengths_Å": {"H108–O107": 2.07, "O85–H108": 0.97, "O107–Al73": 1.78}}, {"state": "the saddle", "is": "a saddle", "energy_eV": 0.44, "lengths_Å": {"H108–O107": 1.19, "O85–H108": 1.25, "O107–Al73": 1.93}, "angles_deg": {"O85–H108–O107": 138, "Al73–O107–H108": 73}, "imaginary_wavenumber_per_cm": 871, "bonded_neighbours_Å": {"Al73": "O85 1.85, O76 1.86, O57 1.86, O82 1.87, O107 1.93, H108 1.94", "O85": "H108 1.25, Al83 1.77, Al73 1.85", "O107": "H108 1.19, Si153 1.67, Al73 1.93", "H108": "O107 1.19, O85 1.25, Al73 1.94"}, "bader_charges_e": {"Al73": 2.6, "O85": -1.6, "O107": -1.59, "H108": 0.63}, "gap_eV": {"r²SCAN+rVV10": 4.3, "HSE06-D3(BJ)": 5.17}, "dipole_e_Å": -0.08, "other_bonds_since_the_reactants": "O74–Al83 parted"}, {"state": "the path's end", "is": "a minimum", "energy_eV": 0.3, "lengths_Å": {"H108–O107": 0.98, "O85–H108": 1.8, "O107–Al73": 2.05}, "bonded_neighbours_Å": {"Al73": "O85 1.78, O57 1.86, O76 1.87, O82 1.88, O107 2.05", "O85": "Al83 1.74, Al73 1.78", "O107": "H108 0.98, Si153 1.70, Al73 2.05", "H108": "O107 0.98"}, "bader_charges_e": {"Al73": 2.59, "O85": -1.68, "O107": -1.52, "H108": 0.63}, "gap_eV": {"r²SCAN+rVV10": 4.49, "HSE06-D3(BJ)": 5.38}, "dipole_e_Å": 0.14, "other_bonds_since_the_reactants": "O74–Al83 parted"}, {"state": "the surface after the step", "is": "a minimum", "bonded_neighbours_Å": {"Al73": "O85 1.71, O57 1.79, O76 1.84, O82 1.86", "O85": "Al73 1.71, Al83 1.75"}, "bader_charges_e": {"Al73": 2.58, "O85": -1.69}, "gap_eV": {"r²SCAN+rVV10": 4.05, "HSE06-D3(BJ)": 4.91}, "band_edges_from_the_vacuum_eV": {"r²SCAN+rVV10": {"highest_filled": -6.22, "lowest_empty": -2.18}, "HSE06-D3(BJ)": {"highest_filled": -6.85, "lowest_empty": -1.94}}, "dipole_e_Å": -0.23, "other_bonds_since_the_reactants": "O74–Al83 parted"}, {"state": "the leaving gas", "is": "a molecule of SiC₆H₁₆O", "lengths_Å": {"H108–O107": 0.96}, "bonded_neighbours_Å": {"O107": "H108 0.96, Si153 1.66", "H108": "O107 0.96"}, "bader_charges_e": {"O107": -1.43, "H108": 0.58}, "homo_lumo_gap_eV": {"r²SCAN+rVV10": 6.46, "HSE06-D3(BJ)": 6.8}}], "vibrations_at_its_top": {"method": "r²SCAN+rVV10, harmonic, with imaginary wavenumbers written as negative", "moving_atoms": "C6H16AlO2Si", "zero_point_energy_less_the_reactants_eV": -0.11, "wavenumbers_per_cm": [3107, 3100, 3094, 3089, 3088, 3087, 3082, 3042, 3036, 3028, 3016, 3010, 3004, 2999, 2985, 1842, 1496, 1493, 1482, 1478, 1456, 1448, 1441, 1437, 1434, 1395, 1366, 1361, 1316, 1290, 1263, 1254, 1218, 1178, 1116, 1096, 1060, 1040, 970, 955, 887, 874, 853, 837, 786, 768, 758, 733, 719, 683, 668, 633, 593, 517, 433, 425, 397, 374, 362, 322, 295, 272, 252, 250, 236, 228, 206, 176, 168, 155, 115, 99, 86, 84, 65, 48, 39, -847]}, "positions_Å": {"the saddle": "O57 2.73 8.51 13.04; Al73 2.82 8.30 14.89; O76 3.48 6.56 14.87; O82 1.00 8.05 15.24; Al83 5.00 10.81 14.28; O85 3.69 9.92 15.06; O107 3.16 8.52 16.77; H108 3.59 9.48 16.22; Si153 3.86 7.99 18.19; C154 4.67 9.51 18.89; H155 5.16 9.35 19.86; H156 5.44 9.86 18.19; H157 3.94 10.32 19.01; C158 5.15 6.69 17.83; H159 5.60 6.33 18.76; H160 5.95 7.11 17.21; H161 4.72 5.82 17.32; C162 3.77 5.50 21.71; C163 3.97 6.99 21.49; C164 2.76 7.66 20.83; C165 2.56 7.29 19.35; H166 3.61 4.97 20.77; H167 2.91 5.31 22.35; H168 4.65 5.05 22.19; H169 4.87 7.16 20.89; H170 4.16 7.47 22.46; H171 2.85 8.75 20.92; H172 1.87 7.39 21.41; H173 2.52 6.21 19.23; H174 1.58 7.65 19.03", "the surface after the step": "O57 2.76 8.54 12.91; Al73 2.84 8.35 14.69; O76 3.50 6.65 14.89; O82 1.11 8.10 15.30; Al83 4.93 10.75 14.38; O85 3.69 9.78 15.12"}}], "rates": {"about": "Rates are by transition-state theory, from each named method's energies on r²SCAN+rVV10's structures, with a value for each temperature. The spread is the range of the methods' logarithms. rev-vdW-DF2 and optB88-vdW are close kin, so their agreement shows little. Gases are ideal, with their translation, rigid rotation, symmetry number and spin. Calculated vibrations are r²SCAN+rVV10's harmonic ones, of the whole molecule and of the surface's light atoms that it engages. A small imaginary one counts as real, and any under 50 cm⁻¹ is raised to that. Every site is taken to cover 0.2 nm², to match the calculated one, to ignore its neighbours and to trap each molecule that strikes it while it's empty. Desorption follows from that by detailed balance. “At once” marks a constant over kT/h, about 10¹³ s⁻¹, where this theory fails and no spread is given. A reaction's rate is how fast an unreacted site is converted for good, if that were its only reaction. A layer's group that leaves as a molecule counts as lost only once it's in the gas. Tunnelling, other conformers and a weakly bound molecule's free gliding are left out, so the spread isn't the whole error. These are single steps on an ideal face, and not rates of growth.", "celsius": [150, 250, 350, 450], "reactions": [{"equation": "C₆H₁₅OSi* + H* → C₆H₁₆OSi", "vibrations": "calculated", "over_its_transition_state": {"log10_prefactor_per_second_at_250_C": 12.9, "arrhenius_activation_energy_eV_at_250_C": {"r²SCAN+rVV10": 0.34, "rev-vdW-DF2": 0.25, "optB88-vdW": 0.26, "HSE06-D3(BJ)": 0.37, "ωB97M-V": 0.42}, "log10_rate_constant_per_second": {"r²SCAN+rVV10": [8.8, 9.6, 10.1, 10.5], "rev-vdW-DF2": [9.9, 10.4, 10.8, 11.1], "optB88-vdW": [9.8, 10.4, 10.8, 11.1], "HSE06-D3(BJ)": [8.5, 9.3, 9.9, 10.3], "ωB97M-V": [7.8, 8.8, 9.5, 9.9], "spread": [2.1, 1.6, 1.3, 1.2]}}, "log10_reverse_rate_constant_per_second": {"r²SCAN+rVV10": [12.2, 12.3, 12.3, 12.4], "rev-vdW-DF2": [12.2, 12.3, 12.3, 12.4], "optB88-vdW": [11.9, 12.1, 12.2, 12.2], "HSE06-D3(BJ)": [12.2, 12.3, 12.4, 12.4], "ωB97M-V": [11.0, 11.3, 11.5, 11.7], "spread": [1.2, 1.0, 0.9, 0.7]}, "desorption_of_its_by_product": {"log10_prefactor_per_second_at_250_C": 19.4, "arrhenius_activation_energy_eV_at_250_C": {"r²SCAN+rVV10": 1.11, "rev-vdW-DF2": 0.97, "optB88-vdW": 1.33, "HSE06-D3(BJ)": 1.22, "ωB97M-V": 1.27}, "log10_rate_constant_per_second": {"r²SCAN+rVV10": [6.1, 8.7, 10.4, 11.6], "rev-vdW-DF2": [7.8, 10.1, 11.5, 12.6], "optB88-vdW": [3.4, 6.5, 8.6, 10.0], "HSE06-D3(BJ)": [4.9, 7.6, 9.5, 10.8], "ωB97M-V": [4.3, 7.2, 9.1, 10.5], "spread": [4.4, 3.6, 2.9, 2.6]}}, "log10_rate_per_site_per_second": {"r²SCAN+rVV10": [2.7, 6.0, 8.1, 9.6], "rev-vdW-DF2": [5.5, 8.2, 10.0, 10.9], "optB88-vdW": [1.3, 4.8, 7.2, 8.8], "HSE06-D3(BJ)": [1.2, 4.7, 7.1, 8.7], "ωB97M-V": [1.1, 4.6, 7.0, 8.7], "spread": [4.4, 3.6, 3.0, 2.2]}}]}, "notes_on_the_results": {"doubts": ["The layer is crowded, in that its weakest molecule gains 0.4 eV less than a lone one in r²SCAN+rVV10. Any one molecule's loss can relieve that, so a fast loss may only thin the layer."]}, "run_times": ["r²SCAN+rVV10 relaxation, with the learned potential PET-MAD choosing the steps, 3 runs (150 to 174 atoms): 58 to 154 s each on 16 vCPUs (Intel Xeon).", "r²SCAN+rVV10 single point, with a search for lower electronic states, 7 runs (150 to 174 atoms): 43 to 150 s each on 16 vCPUs (AMD EPYC, Intel Xeon).", "search for the step's paths with the learned potential PET-MAD and D3(BJ) (174 atoms): 3,407 s on 32 vCPUs (AMD EPYC).", "r²SCAN+rVV10 search for saddles and their ends in the DFT code, with the learned potential PET-MAD choosing the steps (174 atoms): 1,547 s on 16 vCPUs (Intel Xeon).", "r²SCAN+rVV10 relaxation of a molecule in the DFT code, with the learned potential PET-MAD choosing the steps (24 atoms): 39 s on 8 vCPUs (AMD EPYC).", "r²SCAN+rVV10 single point of a molecule in the DFT code, with a search for lower electronic states (24 atoms): 40 s on 8 vCPUs (AMD EPYC).", "rev-vdW-DF2 single point of a molecule in the DFT code, with a search for lower electronic states (24 atoms): 31 s on 8 vCPUs (AMD EPYC).", "optB88-vdW single point of a molecule in the DFT code, with a search for lower electronic states (24 atoms): 33 s on 8 vCPUs (AMD EPYC).", "HSE06-D3(BJ) single point of a molecule in the DFT code, with a search for lower electronic states (24 atoms): 34 s on 16 vCPUs (AMD EPYC).", "ωB97M-V single point of a molecule in the DFT code, with a search for lower electronic states (24 atoms): 71 s on 16 vCPUs (AMD EPYC).", "rev-vdW-DF2 single point, with a search for lower electronic states (174 atoms): 91 s on 16 vCPUs (Intel Xeon).", "optB88-vdW single point, with a search for lower electronic states (174 atoms): 47 s on 16 vCPUs (AMD EPYC).", "HSE06-D3(BJ) single point, with a search for lower electronic states (174 atoms): 235 s on 16 vCPUs (AMD EPYC).", "ωB97M-V single point, with a search for lower electronic states (174 atoms): 1,421 s on 16 vCPUs (Intel Xeon).", "rev-vdW-DF2 single points on 3 structures in the DFT code, with a search for lower electronic states (174 atoms): 109 s on 16 vCPUs (AMD EPYC).", "optB88-vdW single points on 3 structures in the DFT code, with a search for lower electronic states (174 atoms): 150 s on 16 vCPUs (Intel Xeon).", "HSE06-D3(BJ) single points on 3 structures in the DFT code, with a search for lower electronic states (174 atoms): 465 s on 16 vCPUs (AMD EPYC).", "ωB97M-V single points on 3 structures in the DFT code, with a search for lower electronic states (174 atoms): 1,806 s on 16 vCPUs (AMD EPYC).", "r²SCAN+rVV10 force constants by finite differences in the DFT code, 9 runs (150 to 174 atoms): 93 to 2,575 s each on 16 vCPUs (AMD EPYC, Intel Xeon).", "r²SCAN+rVV10 force constants by finite differences in the DFT code (24 atoms): 3,569 s on 8 vCPUs (Intel Xeon)."]}